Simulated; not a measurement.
{"formula": "Rb3AgI2", "space_group": "I4/mmm", "property": "spin–orbit splittings at the band edges", "method": {"name": "r²SCAN with spin–orbit coupling", "program": "dft", "known_error": "In our tests on 11 semiconductors with no atom heavier than tellurium, r²SCAN's split-off energies were typically 5% under the measured ones (in Carrier and Wei, arXiv:cond-mat/0403409), while its gaps are usually too narrow, and its spin splittings have had only one test against measurement (Sakano et al., arXiv:1205.3005)."}, "notes": ["The bands, and so the gap, were made self-consistent with spin–orbit coupling, with no atom moved.", "The crystal has an inversion, which with time reversal keeps every level twofold, so no band's spins are split.", "Coordinates of k are in the reciprocal axes of the conventional cell.", "The remaining notes are on the crystal's structure and ground state.", "r²SCAN+rVV10 puts Cu's and Ag's filled d levels too high, so such a compound's gap is typically 1 to 2 eV too narrow, and can close."], "values": {"r²SCAN_gap_without_the_coupling_eV": 2.07, "r²SCAN_gap_with_the_coupling_eV": 2.07, "valence_top_at": "zone-boundary point k = (0.5, 0.5, 0.5)", "conduction_bottom_at": "zone-boundary point k = (0.5, 0, 0.5)", "valence_spin_splitting_meV": 0, "valence_spin_splitting_coefficient_α_eV_Å": 0, "conduction_spin_splitting_meV": 0, "conduction_spin_splitting_coefficient_α_eV_Å": 0}, "structure": {"cell": {"a": 5.137, "c": 21.775}, "sites": [["Rb", "2a", 0, 0, 0], ["Rb", "4e", 0, 0, 0.3349], ["Ag", "2b", 0, 0, 0.5], ["I", "4e", 0, 0, 0.1671]], "relaxed_in": "r²SCAN+rVV10", "starting_structure": "a calculated one from the Alexandria database"}, "ground_state": {"method": "r²SCAN+rVV10", "program": "dft", "energy_above_hull_meV_per_atom": 102, "magnetic_order": "none"}, "notes_on_the_results": {"notes": ["Without the coupling, neither edge is a threefold level that lies clear of the other bands, so no split-off energy is given."]}, "run_times": {"this_property": ["r²SCAN single point, 2 runs (6 atoms): 8 s (75 k-points) and 14 s (128 k-points) on 4 vCPUs (Intel Xeon).", "r²SCAN single point with band energies, 3 runs (6 atoms, 75 k-points): from 9 s (bands at 11 k-points) to 20 s (bands at 37 k-points) on 4 vCPUs (Intel Xeon), summing to 48 s.", "r²SCAN+SOC single point with band energies (6 atoms, 75 k-points, with a search for the band edges over many further k-points): 13 s on 16 vCPUs (Intel Xeon).", "Together these used 8.1 vCPU-minutes."]}}